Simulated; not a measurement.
{"formula": "LuBiO3", "space_group": "Pnma", "property": "band gap", "method": {"name": "HSE06, without phonons or spin–orbit coupling, but for the values that name the coupling", "program": "dft", "known_error": "In our tests on 56 compounds of Tl, Pb or Bi, HSE06 without spin–orbit coupling missed the measured gap by 0.5 eV on average, and was usually too wide."}, "notes": ["The change that spin–orbit coupling makes to the gap is from HSE06 made self-consistent with it.", "In our tests on 16 gaps under 4 eV, HSE06 with the coupling was 0.2 eV narrower than measured on average, and it can be 1 eV narrower in an ionic crystal."], "values": {"band_gap_eV": 3.96, "gap_type": "direct", "valence_top_at": "Γ", "conduction_bottom_at": "Γ", "least_direct_gap_eV": 3.96, "band_gap_with_spin_orbit_eV": 3.53, "least_direct_gap_with_spin_orbit_eV": 3.53}, "structure": {"cell": {"a": 6.122, "b": 8.282, "c": 5.682}, "sites": [["Lu", "4a", 0, 0, 0], ["Bi", "4c", 0.0333, 0.25, 0.4878], ["O", "4c", 0.4537, 0.25, 0.639], ["O", "8d", 0.1827, 0.5635, 0.6689]], "relaxed_in": "r²SCAN", "starting_structure": "a calculated one from the Open Quantum Materials Database"}, "ground_state": {"method": "r²SCAN", "program": "dft", "energy_above_hull_meV_per_atom": 35, "band_gap_eV": 3.34, "band_gap_with_spin_orbit_eV": 2.88, "magnetic_order": "none"}, "run_times": {"this_property": ["HSE06 single point with band energies (20 atoms, 24 k-points, bands at 3 k-points): 52 s on 16 vCPUs (AMD EPYC).", "HSE06 single point (20 atoms, 18 k-points): 27 s on 16 vCPUs (AMD EPYC).", "HSE06+SOC single point (20 atoms, 18 k-points): 7.7 min on 16 vCPUs (AMD EPYC).", "Together these used 2.4 vCPU-hours."]}}